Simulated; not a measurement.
{"formula": "Ag2HgSiS4", "space_group": "I-42m", "property": "surface energy and band edges", "of": {"face": "(1 0 1)", "terminations": ["half a plane of Hg, with S at 0.86 Å beneath it as cut", "half a plane of Hg, with S at 0.86 Å beneath it as cut"]}, "method": {"name": "r²SCAN on a slab, with HSE06 for the band edges that are marked so", "program": "dft", "known_error": "In our tests on ten faces, ionisation energies were on average 0.4 eV off in HSE06 and 0.8 in r²SCAN, and up to 1.1 and 1.7 too low (MgO), and seven faces' affinities 0.3 and 0.4 eV off on average, and up to 0.9 and 1.2; the surface energy is untested."}, "notes": ["The cut leaves half of one plane on each side, and a face that ends in a whole plane can have very different values.", "The cut breaks 5.6 Ag–S (2.54 Å) and 5.6 Hg–S (2.59 Å) bonds per nm², for the two new faces together.", "The slab's two sides end in the same planes, but their atoms may lie differently, so its energy and stress are their means, and any pair of numbers has one for each.", "The slab is bare and stoichiometric. A learned potential (PET-OMat) chose its cut and starting positions, from which r²SCAN relaxed it, with its middle held. A reconstruction may have been missed.", "The values leave out spin–orbit coupling.", "The remaining notes are on the crystal's structure and ground state.", "r²SCAN puts Cu's and Ag's filled d levels too high, so such a compound's gap is typically 0.6 to 1.1 eV too narrow, and can close."], "caution": "Some of these results are doubtful; see the notes after them.", "structure": {"cell": {"a": 5.567, "c": 11.573}, "sites": [["Ag", "4d", 0, 0.5, 0.25], ["Hg", "2a", 0, 0, 0], ["Si", "2b", 0, 0, 0.5], ["S", "8i", 0.2155, 0.2155, 0.3873]], "relaxed_in": "r²SCAN", "starting_structure": "a calculated one, made by putting other elements into a structure from the Materials Project or the Crystallography Open Database and relaxing it with the learned potential PET-OMat", "slab": {"atoms": 64, "thickness_A": 20.1, "surface_cell": {"a": 7.0, "b": 10.53, "gamma": 104.1}}}, "values": {"mean_surface_energy_J_per_m2": 0.32, "ionisation_energy_eV": [5.52, 5.59], "electron_affinity_eV": [4.71, 4.78], "ionisation_energy_hse06_eV": [5.99, 6.05], "electron_affinity_hse06_eV": [4.46, 4.52], "mean_tensile_surface_stress_averaged_over_directions_N_per_m": -0.1, "outer_atoms_move_out_from_slab_middle_A": [{"Hg": -1.1}, {"Hg": -1.08}]}, "ground_state": {"method": "r²SCAN", "program": "dft", "energy_above_hull_meV_per_atom": 10, "magnetic_order": "none"}, "notes_on_the_results": {"notes": ["Relaxing moves Hg atoms by up to 1.2 Å, so the values are of a face that has rearranged, and may no longer end as it was cut.", "Another cut of this face, which the learned potential puts about as low or lower, wasn't calculated to the end or failed a check.", "The remaining notes are on the crystal's structure and ground state.", "The crystal lies 10 meV per atom above another structure of this formula, one built by analogy with a form of Cu₂HgSiS₄, in space group Pmn2_1."]}, "run_times": {"this_property": ["The learned potential PET-OMat, first guess at the structure, which DFT may not use (8 atoms): 8 s on 4 vCPUs (AMD EPYC).", "The learned potential PET-OMat, screening and relaxations of candidate slabs, 3 runs (at most 128 atoms): from 38 s (1 face) to 5.8 min (13 faces) on 16 vCPUs, summing to 8.1 min.", "r²SCAN relaxation in a fixed cell, 7 runs (cell with vacuum): from 15 s (24 atoms, 16 k-points, 5 steps) to 2.0 min (64 atoms, 12 k-points, 6 steps) on 16 vCPUs (AMD EPYC), summing to 7.2 min.", "r²SCAN single point, 12 runs: from 15 s (24 atoms, 36 k-points, cell with vacuum) to 3.3 min (64 atoms, 48 k-points, cell with vacuum) on 16 vCPUs (AMD EPYC), summing to 11 min.", "r²SCAN single point, 5 runs: from 8 s (8 atoms, 6×6×6 k-mesh) to 37 s (24 atoms, 9 k-points, cell with vacuum) on 4 vCPUs (AMD EPYC), summing to 1.8 min.", "r²SCAN single point with band energies, 3 runs (cell with vacuum): from 31 s (32 atoms, 36 k-points, bands at 28 k-points) to 2.1 min (64 atoms, 15 k-points, bands at 17 k-points) on 16 vCPUs (AMD EPYC), summing to 4.0 min.", "r²SCAN single point with band energies, 2 runs (8 atoms, bands at 1 k-point): 5 s (75 k-points) and 7 s (147 k-points) on 4 vCPUs (AMD EPYC).", "HSE06 single point with band energies (8 atoms, 75 k-points, bands at 3 k-points): 24 s on 16 vCPUs (AMD EPYC).", "HSE06 single point, 3 runs (cell with vacuum): from 2.5 min (24 atoms, 9 k-points) to 25 min (48 atoms, 6 k-points) on 16 vCPUs (AMD EPYC), summing to 32 min.", "Together these used 17 vCPU-hours.", "These runs were for 4 cuts of its faces together."]}}